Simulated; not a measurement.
{"formula": "LaNi2Al3", "space_group": "Cmcm", "property": "orbital make-up of the electronic states", "method": {"name": "r²SCAN, with Löwdin's projections of the states", "program": "our DFT code", "known_error": "In our tests on 61 crystals, our DFT code and VASP agreed within 0.05 eV on a centre and 1 point on a share nine times in ten, but another choice of orbitals often changes a share by 10 to 60% of itself, and typically moves a centre by 0.1 eV, or by 0.3 for an early metal's d and 0.7 for a metal's p."}, "notes": ["Our DFT code projects the states on free atoms' orbitals, made orthogonal by Löwdin's method, and our own script averages over energy, so counts and shares are approximate.", "A shell's centre is the mean energy of the middle 80% of its filled states, over all its element's atoms, and its marks are the means around their 10% and 90% points. Its count includes its share of the bonds, so a formally empty shell has one too.", "Energies are from the Fermi level, and states are counted down to −12 eV, or −17 for La 5d and Al 3p. A shell may have gaps between its marks, so its centre is a mean and needn't be a level. Weight in a distant band can pull a mark far out, and the centre too.", "Densities of states are of both spins, and are converged to about 5%, except beside narrow peaks and in dips. Those at the Fermi level are averaged over about 0.1 eV, so beside a steep edge they take in its tail.", "The rest of the states lies in shells that aren't named, such as most elements' outer s, or in no orbital, as between the atoms. Most metals' empty p shells aren't projected on, so their neighbours' counts and shares take in part of that weight.", "The d shell of La is wide enough to take in part of the neighbours' states, so its weight in the filled states and at the Fermi level can be too high.", "The f shell of La is empty in the free atom, so its count is mixed in from other states, and its weight in the filled states and at the Fermi level depends much on the projection."], "caution": "The crystal's structure or ground state is in some doubt; see the notes after the results.", "structure": {"cell": {"a": 10.204, "b": 7.768, "c": 5.098}, "sites": [["La", "4c", 0, 0.1498, 0.25], ["Ni", "8e", 0.3012, 0, 0], ["Al", "4c", 0, 0.5619, 0.25], ["Al", "8g", 0.1991, 0.7772, 0.25]], "relaxed_in": "r²SCAN", "starting_structure": "a measured one from the Crystallography Open Database"}, "values": {"filled_shells": {"La 5d": {"electrons_per_atom": 2.4, "centre_eV": -2.18, "lower_mark_eV": -6.1, "upper_mark_eV": -0.4}, "La 4f": {"electrons_per_atom": 0.2, "centre_eV": -1.69, "lower_mark_eV": -4.4, "upper_mark_eV": -0.2}, "Ni 3d": {"electrons_per_atom": 8.9, "centre_eV": -2.23, "lower_mark_eV": -3.5, "upper_mark_eV": -1.1}, "Al 3p": {"electrons_per_atom": 2.3, "centre_eV": -3.22, "lower_mark_eV": -6.9, "upper_mark_eV": -0.8}}, "states_at_the_fermi_level_per_eV_per_atom": 0.42, "mean_states_per_eV_per_atom_in_ranges_from_the_fermi_level": {"−1.5 to 0 eV": 0.74, "−0.3 to 0 eV": 0.39, "0 to 0.3 eV": 0.5, "0 to 1.5 eV": 0.46}, "shares_at_the_fermi_level_percent": {"Ni 3d": 35, "La 5d": 28, "Al 3p": 26, "La 4f": 3, "the rest": 8}, "states_at_the_fermi_level_per_eV_per_atom_of_its_element": {"La 5d": 0.71, "La 4f": 0.074, "Ni 3d": 0.44, "Al 3p": 0.22}}, "ground_state": {"method": "r²SCAN", "program": "our DFT code", "energy_above_hull_meV_per_atom": 0, "magnetic_order": "none"}, "notes_on_the_results": {"notes": ["Within 1.5 eV of the Fermi level the density of states, per eV and atom and averaged over about 0.1 eV, is highest (1.43) at −1.35 eV. Within 1.5 eV of the Fermi level it is lowest (0.25) at +0.55 eV.", "The remaining notes are on the crystal's structure and ground state.", "Learned potentials relaxed some other structures of this formula and put them higher, and DFT didn't calculate them, so one may still be lower."]}, "run_times": {"this_property": ["Our DFT code, r²SCAN single point with density of states (12 atoms, 252 k-points, 1,573-point k-mesh for the density of states): 34 s on 16 vCPUs (Intel Xeon)."]}}